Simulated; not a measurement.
{"formula": "Sr2CoIrO6", "space_group": "P-1", "property": "magnetic ordering temperature, exchange couplings and magnons", "method": {"name": "r²SCAN+U (U = 2.3 eV on Co) fit to collinear orders' energies, with a classical Monte Carlo", "program": "The DFT code and UppASD 6.0.2", "known_error": "On oxides and fluorides with a U it was mostly too low, and came within a quarter of the measured ordering temperature for 7 of 9 in our first test but only 1 of 11 in a second, where it gave 0.1 to 2 times the measured one, and it was far too high for a ferromagnetic iodide."}, "notes": ["Those differ slightly, which adds to the error of any difference between the runs, and can by itself fail a check.", "These values belong to the calculated collinear order, which may well not be the real one, and another order would have others.", "The couplings are from the energies of collinear orders, with the relaxed crystal held. 76 runs were made, in cells of up to 80 atoms. The k-meshes have 24 to 36 points.", "The model leaves out anisotropy, which can hold a collinear order against a small gain.", "The Curie–Weiss temperature is much rougher than an ordering temperature, and can have the wrong sign where couplings compete.", "A coupling's neighbours are the number of such pairs that an atom of its first site has, on average.", "With the same couplings, quantum spins S would have mean-field and Curie–Weiss temperatures (S + 1)/S times as large as these classical ones.", "With a U the couplings and magnons may still be too strong. Classical spins order too low, which can hide that in the temperature.", "An element's sites are numbered as they come in the structure.", "The values leave out spin–orbit coupling.", "The remaining notes are on the crystal's structure and ground state.", "With spin–orbit coupling a gap in r²SCAN+U is usually too narrow, so it needn't be nearer the real one than the gap without.", "The magnetic orders were compared without spin–orbit coupling, which is strong on Ir, and can change which is lowest.", "r²SCAN+U can choose the wrong magnetic order, or give one to a crystal that really has none.", "With a U, an order of the d orbitals can distort a crystal far more than it really does."], "caution": "Some of these results are doubtful; see the notes after them.", "values": {"neel_temperature_K": null, "mean_field_temperature_K": null, "curie_weiss_temperature_K": 71, "model_keeps_the_order": false, "magnon_bandwidth_meV": null, "mean_spins_with_what_they_induce_μB": {"Co2": 3.0, "Co1": 3.0, "Ir2": 3.0, "Ir1": 3.0}, "chief_couplings": [{"pair": "Co2–Ir1", "distance_Å": 3.93, "neighbours": 2, "spins": "opposed", "J_meV": 5.1}, {"pair": "Co2–Ir1", "distance_Å": 3.96, "neighbours": 2, "spins": "parallel", "J_meV": 11.8}, {"pair": "Co1–Ir2", "distance_Å": 3.93, "neighbours": 2, "spins": "opposed", "J_meV": 5.6}, {"pair": "Co1–Ir2", "distance_Å": 3.96, "neighbours": 2, "spins": "parallel", "J_meV": 13.6}, {"pair": "Co2–Ir2", "distance_Å": 3.96, "neighbours": 2, "spins": "parallel", "J_meV": 8.1}, {"pair": "Co1–Ir1", "distance_Å": 3.96, "neighbours": 2, "spins": "parallel", "J_meV": 9.4}, {"pair": "Ir2–Ir2", "distance_Å": 5.57, "neighbours": 2, "spins": "opposed", "J_meV": -3.3}, {"pair": "Ir2–Ir2", "distance_Å": 5.59, "neighbours": 2, "spins": "opposed", "J_meV": -2.2}, {"pair": "Ir1–Ir1", "distance_Å": 5.57, "neighbours": 2, "spins": "opposed", "J_meV": -11.1}, {"pair": "Ir1–Ir1", "distance_Å": 5.59, "neighbours": 2, "spins": "opposed", "J_meV": -6.4}, {"pair": "Ir1–Ir1", "distance_Å": 7.92, "neighbours": 2, "spins": "parallel", "J_meV": 3.7}, {"pair": "Ir2–Ir1", "distance_Å": 5.58, "neighbours": 4, "spins": "opposed", "J_meV": -3.2}, {"pair": "Ir2–Ir1", "distance_Å": 5.6, "neighbours": 4, "spins": "parallel", "J_meV": -4.0}, {"pair": "Co2–Co2", "distance_Å": 7.86, "neighbours": 2, "spins": "parallel", "J_meV": -6.6}, {"pair": "Co2–Co2", "distance_Å": 7.92, "neighbours": 2, "spins": "parallel", "J_meV": -6.1}, {"pair": "Co1–Co1", "distance_Å": 7.92, "neighbours": 2, "spins": "parallel", "J_meV": -6.2}, {"pair": "Co1–Co1", "distance_Å": 7.92, "neighbours": 2, "spins": "parallel", "J_meV": -3.8}]}, "structure": {"cell": {"a": 5.568, "b": 5.59, "c": 7.917, "alpha": 89.93, "beta": 89.9, "gamma": 89.52}, "sites": [["Sr", "2i", 0.0192, 0.5038, 0.7507], ["Sr", "2i", 0.4791, 0.003, 0.2489], ["Co", "1a", 0, 0, 0], ["Co", "1h", 0.5, 0.5, 0.5], ["Ir", "1b", 0, 0, 0.5], ["Ir", "1e", 0.5, 0.5, 0], ["O", "2i", 0.013, 0.9498, 0.2586], ["O", "2i", 0.213, 0.2684, 0.4776], ["O", "2i", 0.2341, 0.2823, 0.0214], ["O", "2i", 0.273, 0.788, 0.5311], ["O", "2i", 0.2808, 0.7651, 0.9687], ["O", "2i", 0.494, 0.5492, 0.2415]], "relaxed_in": "r²SCAN+U (U = 2.3 eV on Co)", "starting_structure": "a calculated one from the Alexandria database"}, "ground_state": {"method": "r²SCAN+U", "program": "dft", "energy_above_hull_meV_per_atom": 0, "magnetic_order": "antiferromagnetic"}, "notes_on_the_results": {"notes": ["They are fitted to E = −Σ J e·e over pairs of unit vectors, so a positive J favours parallel spins. There are 42 couplings, out to 7.9 Å, which take in those of longer bonds. Of the couplings, 23 are too small to tell from none, and taken as none. The fit misses the energies by 1.2 meV per spin, where those energies span 61 meV per spin. So large a misfit could hide weak couplings that matter, so the results are rough.", "All of one atom's couplings add up to: Co2 +4.16, Co1 +14.7, Ir2 +39.8, Ir1 +71.5 meV. In such a sum each counts as positive where it favours this order. In the model, parallel spins lie 7.1 meV per spin above this order, with the structure held.", "Cooled in UppASD, the model ends in a spiral or canted state, 2.8 meV per spin below this order. That gain is 14.6% of the cooled state's energy. In that state the Co1–Ir2 pairs at 3.93 Å that are opposed in this order have a mean cosine of +0.30, and the Co2–Ir2 pairs at 3.96 Å that are parallel in this order have a mean cosine of +0.26.", "In a classical Monte Carlo (UppASD) the cooled state orders at 107 K, against 195 K in mean field. Since that state isn't the collinear order that was calculated, neither of its temperatures is given as a value.", "The remaining notes are on the crystal's structure and ground state.", "The crystal's relaxation began in space group P2_1/c with 20 atoms in the primitive cell, and didn't keep that symmetry.", "The ground state's band edges weren't searched for again with spin–orbit coupling, so its gap with that may be too wide.", "The crystal has moments on Ir, which has no U, and in our tests on such compounds the gap in r²SCAN+U was typically a third of HSE06's."]}, "run_times": {"this_property": ["r²SCAN+U single point, 74 runs (spin-polarised): from 23 s (40 atoms, 36 k-points) to 14 min (80 atoms, 24 k-points) on 16 vCPUs (AMD EPYC), summing to 3.3 h.", "r²SCAN+U single point, with its SCF unconverged (80 atoms, 24 k-points, spin-polarised): 12 min on 16 vCPUs (AMD EPYC).", "r²SCAN+U single point (80 atoms, 24 k-points, spin-polarised): 24 min on 32 vCPUs (AMD EPYC).", "r²SCAN+U single point (40 atoms, 36 k-points, spin-polarised): 15 min on 16 vCPUs (AMD EPYC).", "UppASD, classical Heisenberg Monte Carlo temperature scan with the model's ground state (8 spins and 58 couplings per cell, supercells of some thousands of spins): 24 s on 16 vCPUs (AMD EPYC).", "Together these used 73 vCPU-hours."]}}